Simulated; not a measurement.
{"formula": "FeSiO3", "space_group": "Pbca", "property": "a calculation that gave no result", "of": "relaxed structure and ground state", "method": {"name": "optB88-vdW", "program": "VASP 6.6.1", "in_general": "The crystal is relaxed with density functional theory in VASP, a plane-wave PAW code, using optB88-vdW, a nonlocal van der Waals functional, with spin. DFT starts from a learned potential's guess (PET-MAD or PET-OMat) where that lies near the starting structure, and from the starting structure too where the guess goes far. A few collinear magnetic orders are tried wherever a moment survives, and the relaxation keeps the starting symmetry unless such an order lowers it. All this is at 0 K, for perfectly ordered crystals, without zero-point energy, spin–orbit coupling or a Hubbard U. VASP gives the energies, forces and stresses, and our own optimiser moves the atoms and the cell, with the stress corrected for the finite cutoff."}, "notes": ["Its times may leave out other runs that it had begun."], "structure": {"relaxed_in": null, "starting_structure": "a measured one from the Crystallography Open Database", "before_relaxation": {"space_group": "Pbca", "cell": {"a": 5.239, "b": 18.417, "c": 9.073}, "sites": [["Fe", "8c", 0.1259, 0.1242, 0.1539], ["Fe", "8c", 0.1338, 0.1223, 0.5145], ["Si", "8c", 0.0486, 0.7276, 0.661], ["Si", "8c", 0.211, 0.0268, 0.8346], ["O", "8c", 0.039, 0.6847, 0.166], ["O", "8c", 0.06, 0.6881, 0.5039], ["O", "8c", 0.084, 0.5523, 0.7027], ["O", "8c", 0.182, 0.1977, 0.736], ["O", "8c", 0.193, 0.567, 0.9804], ["O", "8c", 0.215, 0.5611, 0.3374]]}}, "notes_on_the_results": {"notes": ["It was stopped before it finished."]}, "run_times": {"this_calculation": ["The learned potential PET-OMat, first guess at the structure, which DFT may not use (80 atoms): 17 s on 4 vCPUs (AMD EPYC).", "VASP, optB88-vdW single point (80 atoms, 6 k-points, spin-polarised, light settings): 24 min on 32 vCPUs (AMD EPYC).", "The learned potential PET-OMat, finite-difference Hessian to precondition DFT's relaxation (80 atoms): 31 s on 4 vCPUs (AMD EPYC).", "VASP, optB88-vdW relaxation, unfinished (80 atoms, 24 k-points, spin-polarised): 10 h on 32 vCPUs (AMD EPYC).", "Together these used 333 vCPU-hours."]}}